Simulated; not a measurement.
{"formula": "HgZn3Te4", "space_group": "Pmn2_1", "property": "dielectric response", "method": {"name": "r²SCAN perturbation theory for the field, and r²SCAN+rVV10 finite displacements for the vibrations, at 0 K", "program": "dft", "known_error": "In our tests against measurements, in r²SCAN, electronic permittivities of main-group and closed-shell compounds were typically 4% too high (65 crystals), and static ones under 20 were 4% off (85, mostly measured at room temperature)."}, "notes": ["In our tests on crystals that have gaps under 1.5 eV and no Pb or Bi, the electronic permittivity was up to 40% off.", "The indices and the reflectance, at normal incidence, hold well below the gap and above the vibrations, and the polarisability is by Clausius and Mossotti's relation. A single permittivity is a mean over directions, and the single index and the reflectance follow from the mean electronic permittivity. The principal indices are listed lowest first, and the birefringence is their spread.", "Tensors have x along a and y in the plane of a and b, and a Born tensor is that of the atom at its site's listed position, with a row for each direction of the field. An element's sites are numbered in the structure's order.", "The listed frequencies are harmonic, at Γ and transverse, with each degenerate set given once. Stability away from Γ wasn't calculated.", "The static permittivity is for a cell that keeps its shape, so it leaves out any part from a piezoelectric strain.", "The values leave out spin–orbit coupling.", "The remaining notes are on the crystal's structure and ground state.", "Without spin–orbit coupling, a narrow gap in r²SCAN+rVV10 of a compound of Sb, Te, Hg or Tl can be too wide as well as too narrow.", "With spin–orbit coupling a gap in r²SCAN+rVV10 is usually too narrow, so it needn't be nearer the real one than the gap without."], "caution": "Some of these results are doubtful; see the notes after them.", "values": {"static_permittivity": 11.9, "electronic_permittivity": 8.55, "ionic_permittivity": 3.35, "refractive_index": 2.92, "principal_refractive_indices": [2.903, 2.928, 2.943], "birefringence": 0.04, "reflectance_below_the_gap": 0.24, "electronic_polarisability_Å3_per_formula_unit": 40.4, "static_permittivity_tensor": [[11.8, 0, 0], [0, 11.6, 0], [0, 0, 12.3]], "electronic_permittivity_tensor": [[8.57, 0, 0], [0, 8.43, 0], [0, 0, 8.66]], "born_charges_e": [{"site": "Hg", "mean": 2.53, "tensor": [[2.52, 0, 0], [0, 2.44, 0.03], [0, 0, 2.62]]}, {"site": "Zn1", "mean": 1.98, "tensor": [[1.91, 0, 0], [0, 1.96, 0.18], [0, -0.13, 2.07]]}, {"site": "Zn2", "mean": 2.0, "tensor": [[1.96, 0.12, -0.17], [-0.13, 1.95, -0.08], [0.16, 0.07, 2.09]]}, {"site": "Te1", "mean": -2.08, "tensor": [[-2.04, 0, 0], [0, -2.12, -0.01], [0, 0.01, -2.08]]}, {"site": "Te2", "mean": -2.11, "tensor": [[-2.05, 0, 0], [0, -2.01, -0.03], [0, 0.02, -2.27]]}, {"site": "Te3", "mean": -2.16, "tensor": [[-2.13, -0.06, -0.02], [0.08, -2.09, -0.01], [0.04, 0.02, -2.27]]}], "infrared_active_frequencies_cm-1": [29, 36, 39, 45, 46, 50, 59, 61, 68, 70, 100, 110, 120, 123, 126, 127, 131, 131, 137, 137, 145, 163, 165, 168, 172, 176, 176, 178, 179, 180, 180, 182, 183, 186, 188], "permittivity_that_each_adds": [0.0, 0.18, 0.0, 0.21, 0.24, 0.0, 0.01, 0.0, 0.02, 0.0, 0.02, 0.03, 0.23, 0.0, 0.0, 0.04, 0.01, 0.13, 0.26, 0.06, 0.01, 0.22, 0.07, 0.04, 0.0, 0.03, 0.41, 0.0, 0.08, 0.18, 0.26, 0.18, 0.16, 0.1, 0.17], "other_optical_frequencies_cm-1": [26, 38, 57, 63, 100, 127, 174, 177, 178, 181], "highest_polar_longitudinal_frequency_cm-1": 202}, "structure": {"cell": {"a": 8.719, "b": 7.549, "c": 7.193}, "sites": [["Hg", "2a", 0, 0.1658, 0], ["Zn", "2a", 0, 0.8273, 0.4953], ["Zn", "4b", 0.2496, 0.335, 0.4935], ["Te", "2a", 0, 0.1617, 0.3906], ["Te", "2a", 0, 0.8155, 0.8617], ["Te", "4b", 0.2388, 0.6594, 0.3604]], "relaxed_in": "r²SCAN+rVV10", "starting_structure": "a calculated one from the Alexandria database"}, "ground_state": {"method": "r²SCAN+rVV10", "program": "dft", "energy_above_hull_meV_per_atom": 9, "magnetic_order": "none"}, "notes_on_the_results": {"notes": ["The least direct gap is only 1.18 eV in r²SCAN, whose gaps are usually too narrow, so the electronic permittivity and the figures that follow from it may be too large. In our tests r²SCAN's ε∞ was 7% above measurement in GaAs, but 29% in Cu₂O, whose band edge has d states.", "Of the 3.35 that the ions add to the mean permittivity, 0.41 comes from the vibration at 176 cm⁻¹ (kinetic energy 62% Zn and 38% Te). The lowest vibration that adds 0.1 or more is at 36 cm⁻¹ (42% Hg, 36% Te and 21% Zn), and adds 0.18. The polar vibrations' mean frequency, weighted by what each adds and taken over inverse squares, is 84 cm⁻¹.", "The lowest optical vibration's kinetic energy is 60% Hg and 33% Te, and the highest one's 59% Zn and 41% Te."]}, "run_times": {"this_property": ["r²SCAN+rVV10 finite-difference Γ-point phonons with their ground state (16 atoms, 48 k-points): 4.8 min on 16 vCPUs (AMD EPYC).", "r²SCAN DFPT permittivity and Born charges with their ground state (16 atoms, 48 k-points, 180-point k-mesh for the density and further k-points of its own for the field's response): 12 s on one H100 GPU.", "Together these used 77 vCPU-minutes and 12 s of an H100."]}}